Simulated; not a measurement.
{"formula": "Sn2I3Br", "space_group": "P-3m1", "property": "orbital make-up of the electronic states", "method": {"name": "r²SCAN+rVV10, with Löwdin's projections of the states", "program": "our DFT code", "known_error": "In our tests on 61 crystals, our DFT code and VASP agreed within 0.05 eV on a centre and 1 point on a share nine times in ten, but another choice of orbitals often changes a share by 10 to 60% of itself, and typically moves a centre by 0.1 eV, or by 0.3 for an early metal's d and 0.7 for a metal's p."}, "notes": ["Our DFT code projects the states on free atoms' orbitals, made orthogonal by Löwdin's method, and our own script averages over energy, so counts and shares are approximate.", "A shell's centre is the mean energy of the middle 80% of its filled states, over all its element's atoms, and its marks are the means around their 10% and 90% points. Its count includes its share of the bonds, so a formally empty shell has one too.", "Energies are from the valence-band top, and states are counted down to −17 eV. A shell may have gaps between its marks, so its centre is a mean and needn't be a level. Weight in a distant band can pull a mark far out, and the centre too.", "The shares of the highest filled and the lowest empty state are means over any states that are degenerate with them. Those within 0.3 eV can differ, since a flatter band nearby can outweigh that state.", "The rest of the states lies in shells that aren't named, such as most elements' outer s, or in no orbital, as between the atoms.", "These states are calculated without spin–orbit coupling, which would split Br 4p, I 5p and Sn 5p.", "The remaining notes are on the crystal's structure and ground state.", "The gap of a halide in r²SCAN+rVV10 is typically 25 to 35% too narrow, by our tests.", "With spin–orbit coupling a gap in r²SCAN+rVV10 is usually too narrow, so it needn't be nearer the real one than the gap without."], "structure": {"cell": {"a": 8.846, "c": 6.951}, "sites": [["Sn", "1a", 0, 0, 0], ["Sn", "3e", 0.5, 0, 0], ["I", "6i", 0.1669, 0.8331, 0.2725], ["Br", "2d", "1/3", "2/3", 0.7702]], "relaxed_in": "r²SCAN+rVV10", "starting_structure": "a calculated one from the Alexandria database"}, "values": {"filled_shells": {"Sn 5s": {"electrons_per_atom": 2.0, "centre_eV": -5.42, "lower_mark_eV": -7.5, "upper_mark_eV": -0.4}, "Sn 5p": {"electrons_per_atom": 1.6, "centre_eV": null, "lower_mark_eV": null, "upper_mark_eV": -2.1}, "I 5p": {"electrons_per_atom": 5.2, "centre_eV": -2.15, "lower_mark_eV": -4.1, "upper_mark_eV": -0.6}, "Br 4p": {"electrons_per_atom": 5.4, "centre_eV": -2.74, "lower_mark_eV": -4.5, "upper_mark_eV": -1.4}}, "shares_within_0.3_eV_of_the_valence_band_top_percent": {"I 5p": 67, "Sn 5s": 24, "Br 4p": 7, "Sn 5p": 1, "the rest": 1}, "shares_within_0.3_eV_of_the_conduction_band_bottom_percent": {"Sn 5p": 78, "Br 4p": 6, "I 5p": 3, "the rest": 13}, "shares_of_the_highest_filled_state_percent": {"I 5p": 66, "Sn 5s": 25, "Br 4p": 7, "the rest": 2}, "shares_of_the_lowest_empty_state_percent": {"Sn 5p": 82, "Br 4p": 3, "the rest": 15}}, "ground_state": {"method": "r²SCAN+rVV10", "program": "our DFT code", "energy_above_hull_meV_per_atom": 25, "magnetic_order": "none"}, "notes_on_the_results": {"notes": ["Part of Sn 5p lies far down, among the s bands, which pull its lower mark down to −11.8 eV, and can pull its centre too, which comes out at −3.88 eV, so neither is given as a value."]}, "run_times": {"this_property": ["Our DFT code, r²SCAN+rVV10 single point with density of states (12 atoms, 4×4×4 k-mesh, 8×8×8 k-mesh for the density of states): 39 s on 16 vCPUs (Intel Xeon)."]}}